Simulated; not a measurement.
{"formula": "Y2Sc3Ru2", "space_group": "C2/m", "property": "orbital make-up of the electronic states", "method": {"name": "r²SCAN, with Löwdin's projections of the states", "program": "our DFT code", "known_error": "In our tests on 61 crystals, our DFT code and VASP agreed within 0.05 eV on a centre and 1 point on a share nine times in ten, but another choice of orbitals often changes a share by 10 to 60% of itself, and typically moves a centre by 0.1 eV, or by 0.3 for an early metal's d and 0.7 for a metal's p."}, "notes": ["Our DFT code projects the states on free atoms' orbitals, made orthogonal by Löwdin's method, and our own script averages over energy, so counts and shares are approximate.", "A shell's centre is the mean energy of the middle 80% of its filled states, over all its element's atoms, and its marks are the means around their 10% and 90% points. Its count includes its share of the bonds, so a formally empty shell has one too.", "Energies are from the Fermi level, and states are counted down to −12 eV, or −17 for Y 4d and Sc 3d. A shell may have gaps between its marks, so its centre is a mean and needn't be a level. Weight in a distant band can pull a mark far out, and the centre too.", "Densities of states are of both spins, and are converged to about 5%, except beside narrow peaks and in dips. Those at the Fermi level are averaged over about 0.1 eV, so beside a steep edge they take in its tail.", "The rest of the states lies in shells that aren't named, such as most elements' outer s, or in no orbital, as between the atoms. Most metals' empty p shells aren't projected on, so their neighbours' counts and shares take in part of that weight.", "The d shells of Y and Sc are wide enough to take in part of the neighbours' states, so their weight in the filled states and at the Fermi level can be too high."], "values": {"filled_shells": {"Y 4d": {"electrons_per_atom": 2.0, "centre_eV": -1.76, "lower_mark_eV": -3.1, "upper_mark_eV": -0.3}, "Sc 3d": {"electrons_per_atom": 1.7, "centre_eV": -1.75, "lower_mark_eV": -3.0, "upper_mark_eV": -0.2}, "Ru 4d": {"electrons_per_atom": 7.6, "centre_eV": -2.17, "lower_mark_eV": -3.0, "upper_mark_eV": -1.3}}, "states_at_the_fermi_level_per_eV_per_atom": 0.94, "mean_states_per_eV_per_atom_in_ranges_from_the_fermi_level": {"−1.5 to 0 eV": 0.65, "−0.3 to 0 eV": 0.75, "0 to 0.3 eV": 1.01, "0 to 1.5 eV": 1.2}, "shares_at_the_fermi_level_percent": {"Sc 3d": 45, "Y 4d": 28, "Ru 4d": 10, "the rest": 17}, "states_at_the_fermi_level_per_eV_per_atom_of_its_element": {"Y 4d": 0.92, "Sc 3d": 0.99, "Ru 4d": 0.32}}, "structure": {"cell": {"a": 11.123, "b": 3.874, "c": 8.092, "beta": 114.54}, "sites": [["Y", "4i", 0.3435, 0, 0.2041], ["Sc", "2a", 0, 0, 0], ["Sc", "4i", 0.1283, 0, 0.4274], ["Ru", "4i", 0.3427, 0, 0.7808]], "relaxed_in": "r²SCAN", "starting_structure": "a calculated one from the Alexandria database"}, "ground_state": {"method": "r²SCAN", "program": "our DFT code", "energy_above_hull_meV_per_atom": 52, "magnetic_order": "none"}, "notes_on_the_results": {"notes": ["Within 1.5 eV of the Fermi level the density of states, per eV and atom and averaged over about 0.1 eV, is highest (1.52) at +1.10 eV. Within 1.5 eV of the Fermi level it is lowest (0.47) at −0.55 eV."]}, "run_times": {"this_property": ["Our DFT code, r²SCAN single point with density of states (7 atoms, 10×10×10 k-mesh, 19×19×19 k-mesh for the density of states): 67 s on 16 vCPUs (AMD EPYC)."]}}